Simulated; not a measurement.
{"formula": "FeCo4Pt5", "space_group": "Pmmm", "property": "relaxed structure and formation energy", "method": {"name": "r²SCAN", "program": "our DFT code", "known_error": "On magnetic metals in our tests, it missed measured formation enthalpies by 0.08 eV per atom and volumes by 2% on average. Its competing phases and elements may have used any of our builds. Put on one zero, their energies agreed within 0.13 meV per atom in nine of ten, but about one magnetic run in fifty ended in another state."}, "notes": ["A learned potential took the relaxation's first steps, and DFT finished it. No distortion of lower symmetry was looked for, except any that an order of spins or orbitals brings, so the crystal may be unstable against one.", "The values with spin–orbit coupling rest on a further run, with no atom moved and the spins started along c. All the others leave it out. In our tests on six compounds, our DFT code and VASP differed by 0.01 eV per atom on average in the coupling's effect on the formation energy.", "The hull is built from a list of measured and predicted phases of these elements, in the same method. Most of those were relaxed by a learned potential and then loosely by DFT, which in a few left the potential's cell as it was.", "In our tests the cohesive energies of 22 transition metals missed by 0.4 eV per atom on average, and a compound carries its elements' errors in proportion.", "The states at the Fermi level are averaged over about 0.1 eV.", "A label such as Co1 counts that element's sites, in the structure's order.", "The formation energy is relative to ferromagnetic bcc Fe, ferromagnetic fcc Co (lower in r²SCAN than its usual form) and fcc Pt.", "Our list of phases has no other structure of this formula, so none was compared.", "r²SCAN puts the magnetic metals Cr, Fe and Co too low in energy beside many of their compounds, so one that has been made can seem unstable, most of all where that element is among its competing phases. In our tests, the formation energies of CoSb, Co₂P, Zr₂Co, HfCo₂, FeGe, FeSi and Cr₃Si lay about 0.1 to 0.2 eV per atom above measured ones, but those of Pt's alloys with Cr or Fe (CrPt₃, FePt, FePt₃ and Fe₃Pt) lay about as far below.", "r²SCAN can give a metal moments that are too large, or that the real one lacks, and can choose the wrong order."], "values": {"formation_energy_eV_per_atom": -0.184, "energy_above_hull_meV_per_atom": 19, "cohesive_energy_eV_per_atom": 5.38, "band_gap_eV": 0.0, "states_at_fermi_level_per_eV_per_atom": 0.64, "unenhanced_sommerfeld_coefficient_mJ_per_K2_per_mol_of_atoms": 1.51, "density_g_per_cm3": 15.61, "volume_Å3_per_atom": 13.48, "magnetic_order": "ferromagnetic", "kind_of_order_is_decided_in_this_method": true, "net_moment_μB_per_formula_unit": 13.41, "formation_energy_with_spin_orbit_eV_per_atom": -0.173, "band_gap_with_spin_orbit_eV": 0.0, "states_at_fermi_level_with_spin_orbit_per_eV_per_atom": 0.66, "dimensions_of_bonding": 3, "is_polar": false, "nearest_neighbours_Å": {"Co–Co": 2.63, "Co–Pt": 2.65, "Fe–Pt": 2.67}, "neighbours": {"Fe": "8 Pt at 2.67 Å, 2 Fe at 2.69 Å and 2 Co at 2.74 Å [cuboctahedron]", "Co1": "8 Pt (4 at 2.65 and 4 at 2.67 Å), 3 Co (1 at 2.68 and 2 at 2.69 Å) and 1 Fe at 2.74 Å [cuboctahedron]", "Co2": "4 Co (1 at 2.63, 1 at 2.68 and 2 at 2.69 Å) and 8 Pt (4 at 2.65 and 4 at 2.67 Å) [cuboctahedron]", "Pt1": "8 Co at 2.65 Å and 4 Pt (2 at 2.68 and 2 at 2.69 Å) [cuboctahedron]", "Pt2": "4 Co at 2.67 Å, 4 Fe at 2.67 Å and 4 Pt (1 at 2.68, 2 at 2.69 and 1 at 2.74 Å) [cuboctahedron]", "Pt3": "8 Co (4 at 2.65 and 4 at 2.67 Å) and 4 Pt (2 at 2.68 and 2 at 2.69 Å) [cuboctahedron]"}, "lowest_mixture_of_other_formulas": [{"formula": "FeCo2Pt6", "space_group": "Fmmm", "share_of_atoms": 0.491, "formation_energy_eV_per_atom": -0.228, "structure_is_by_analogy": true}, {"formula": "Co3Pt", "space_group": "P6_3/mmc", "share_of_atoms": 0.327, "formation_energy_eV_per_atom": -0.117, "structure_is_from": "the Materials Project"}, {"formula": "FeCoPt2", "space_group": "P4/mmm", "share_of_atoms": 0.182, "formation_energy_eV_per_atom": -0.293, "structure_is_from": "OQMD"}], "energy_above_that_mixture_meV_per_atom": 19}, "structure": {"cell": {"a": 2.689, "b": 3.722, "c": 13.463}, "sites": [["Fe", "1a", 0, 0, 0], ["Co", "2q", 0, 0, 0.2033], ["Co", "2q", 0, 0, 0.4024], ["Pt", "1h", 0.5, 0.5, 0.5], ["Pt", "2t", 0.5, 0.5, 0.1017], ["Pt", "2t", 0.5, 0.5, 0.3009]], "relaxed_in": "r²SCAN", "before_relaxation": {"source": "a calculated one from the Alexandria database", "space_group": "Pmmm", "cell": {"a": 2.71, "b": 3.695, "c": 13.58}, "sites": [["Fe", "1a", 0, 0, 0], ["Co", "2q", 0, 0, 0.2027], ["Co", "2q", 0, 0, 0.4033], ["Pt", "1h", 0.5, 0.5, 0.5], ["Pt", "2t", 0.5, 0.5, 0.1016], ["Pt", "2t", 0.5, 0.5, 0.3007]]}}, "run_times": {"relaxation_and_ground_state": ["The learned potential PET-OMat, first guess at the structure, which DFT may not use (10 atoms): 9 s on 4 vCPUs (Intel Xeon).", "Our DFT code, r²SCAN single point, 10 runs: from 15 s (10 atoms, 252 k-points, light settings) to 41 s (20 atoms, 42 k-points, spin-polarised) on 4 vCPUs (AMD EPYC), summing to 4.4 min.", "Our DFT code, r²SCAN single point, 31 runs (spin-polarised): from 13 s (20 atoms, 120 k-points, light settings) to 93 s (40 atoms, 180 k-points) on 16 vCPUs, summing to 12 min.", "Our DFT code, r²SCAN relaxation, 8 runs (spin-polarised): from 21 s (10 atoms, 280 k-points, 5 steps) to 2.4 min (40 atoms, 180 k-points, 4 steps) on 16 vCPUs, summing to 7.4 min.", "Our DFT code, r²SCAN single point, 2 runs (20 atoms, 120 k-points, spin-polarised, light settings): 30 to 32 s each on 16 vCPUs (AMD EPYC).", "Our DFT code, r²SCAN single point with band energies (10 atoms, 672 k-points, bands at 304 k-points, spin-polarised): 65 s on 16 vCPUs (Intel Xeon).", "Our DFT code, r²SCAN single point with density of states (10 atoms, 168 k-points, 1,344-point k-mesh for the density of states, spin-polarised): 20 s on 16 vCPUs (AMD EPYC).", "Our DFT code, r²SCAN+SOC single point with density of states (10 atoms, 168 k-points, 1,344-point k-mesh for the density of states): 54 s on 16 vCPUs (AMD EPYC).", "Together these used 6.3 vCPU-hours."]}}